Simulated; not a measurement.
{"formula": "Ca2Fe(PO4)2·2H2O", "space_group": "P-1", "property": "band gap", "method": {"name": "HSE06, without phonons or spin–orbit coupling", "program": "dft", "known_error": "In our tests on 44 magnetic insulators of 3d metals, HSE06 missed the measured gap, mostly an edge of absorption, by 0.7 eV on average, and was usually too wide."}, "notes": ["Whether the gap is direct is judged in the zone of the magnetic cell, which is twice as large as the crystal's primitive cell and folds its bands.", "Excitations within a partly filled d shell can absorb light far below this gap.", "The remaining notes are on the crystal's structure and ground state.", "r²SCAN+U can choose the wrong magnetic order, or give one to a crystal that really has none."], "structure": {"cell": {"a": 5.477, "b": 5.721, "c": 6.543, "alpha": 90.13, "beta": 77.42, "gamma": 71.71}, "sites": [["Ca", "2i", 0.3345, 0.4019, 0.7685], ["Fe", "1a", 0, 0, 0], ["H", "2i", 0.0818, 0.7208, 0.3367], ["H", "2i", 0.1879, 0.0665, 0.5706], ["P", "2i", 0.3497, 0.2404, 0.2335], ["O", "2i", 0.0673, 0.1551, 0.7045], ["O", "2i", 0.1175, 0.2968, 0.1188], ["O", "2i", 0.3009, 0.4551, 0.3981], ["O", "2i", 0.3819, 0.9966, 0.3328], ["O", "2i", 0.3998, 0.7588, 0.9332]], "relaxed_in": "r²SCAN+U (U = 2.5 eV on Fe)", "starting_structure": "a calculated one from the Materials Project"}, "values": {"band_gap_eV": 4.26, "gap_type": "direct", "least_direct_gap_eV": 4.26, "sizes_of_the_largest_moments_within_atomic_spheres_μB": {"Fe": 3.53}}, "ground_state": {"method": "r²SCAN+U", "program": "dft", "energy_above_hull_meV_per_atom": 0, "band_gap_eV": 3.57, "magnetic_order": "antiferromagnetic"}, "run_times": {"this_property": ["HSE06 single point with band energies (38 atoms, 18 k-points, bands at 6 k-points, spin-polarised): 61 s on 16 vCPUs (Intel Xeon)."]}}